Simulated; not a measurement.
{"material": "amorphous La₀.₈Y₀.₂O₁.₀₉N₀.₂₇ on InAs", "family": "amorphous insulators on silicon, germanium and other cubic channels", "design": {"channel": "InAs", "host": "La", "guest": "Y", "share": 0.2, "nitrogen": 0.2}, "what": "one periodic stack of amorphous La₀.₈Y₀.₂O₁.₀₉N₀.₂₇ and InAs(001), with two interfaces", "formula": "In48La48Y12As40N18O75", "method": "A stack is periodic, with two abrupt interfaces on InAs(001), and has no native oxide, interlayer, hydrogen or fixed charge. Both of the channel's faces end in In. The insulator has just enough extra anions to take the electrons of the faces' cut bonds. The insulator was melted and quenched between the faces by the learned potential PET-MAD, with every mass set to 25 u, under restraints that keep the channel whole, its back bonds free of anions, the anions apart and the film unpolarised. Then r²SCAN relaxed it for up to about eight steps at one k-point, with the channel's inner planes held, and lined up the two sides by the potentials at their atoms. The insulator's edges are medians over 6 cells of the glass alone, which PET-MAD quenched and r²SCAN relaxed. They are from PBE0 with 1/ε∞ of exact exchange, in one snapshot of PET-MAD's zero-point and 300 K vibrations. The channel's edges are HSE06's at r²SCAN's lattice, with the valence edge raised as spin–orbit coupling raises r²SCAN's. The code is our DFT code, but for the channel's lattice and spin–orbit shift and the glass's ε∞, which are VASP's.", "check_against_measurements": {"summary": "This method failed its check, against internal photoemission from one group on 12 channels and photoemission from seven groups on silicon. Between channels, a change in the insulator's conduction edge over the channel's valence edge was 0.68 eV off (root mean square), where 0.5 was allowed and predicting no change gives 0.70. A change of insulator was 0.69 eV off for electrons, against 0.64, and 0.87 for holes, against 0.92. Without silica, both were about twice as far off as predicting no change. Against internal photoemission, the conduction edges of insulators other than silica lay 0.5 eV too low on silicon, on average, and 0.5 eV too high on germanium. Barriers for holes were 0.7 eV too high on average, and Al₂O₃'s and HfO₂'s on silicon 0.9 to 2.3 eV too high. Nine of the alloy channels weren't compared, SiGe among them. The channel's gap, which the barrier for electrons subtracts, is unchecked, as are the density, the permittivity and the bonds.", "properties": {}}, "caveats": ["The potential feels no long-range field, and it sets where the ions near the interface end up, and so the interface's dipole. Melting eight pairs again in r²SCAN moved their mean barriers by up to 0.7 eV, and the standard errors leave that out.", "A stack has a gap if r²SCAN gives it over 0.3 eV at its one k-point. The others are averaged in, and the mean is unsound if they are the majority.", "By our own rule, a cell is partly crystallised if its cations' strongest Bragg peak is over half a perfect crystal's. Glassy ones have 0.15 to 0.4 of it, and some lie between.", "The hybrid's gaps of these glasses can miss those of real films by about 2 eV either way. Silica's is 9.9 eV against a measured 8.9 (Afanas'ev and Stesmans, 2000)."], "this_stack": {"electron_barrier_ev": 2.635, "hole_barrier_ev": 0.414, "r2scan_gap_at_one_k_point_ev": 0.681}, "mean_of_all_stacks": {"electron_barrier_ev": 2.286, "hole_barrier_ev": 0.764, "percent_with_a_gap": 70.0}, "partly_crystallised": false, "strongest_bragg_peak_of_the_cations": 0.492, "mean_atom_of_the_channel_faces": {"bonds_to_insulator_anions": 1.812, "bonds_to_insulator_cations": 0.062, "bonds_along_the_face": 0.25, "share_with_under_four_bonds": 0.062}, "largest_force_left_ev_angstrom": 0.376, "quench_ps": 13.8, "structure_from_learned_potential": {"lattice_angstrom": [[12.219, 0.0, 0.0], [0.0, 12.219, 0.0], [0.0, 0.0, 36.14]], "sites_fractional": [["In", 0.9748, 0.9602, 0.4244], ["In", 0.2648, 0.3221, 0.4387], ["In", 0.0356, 0.5529, 0.4173], ["In", 0.2136, 0.7425, 0.4346], ["In", 0.5116, 0.0397, 0.4099], ["In", 0.7136, 0.229, 0.4212], ["In", 0.4804, 0.4627, 0.4126], ["In", 0.7404, 0.802, 0.4199], ["As", 0.1286, 0.3847, 0.3848], ["As", 0.3471, 0.1469, 0.3845], ["As", 0.127, 0.8696, 0.3822], ["As", 0.3685, 0.631, 0.3874], ["As", 0.63, 0.3699, 0.3744], ["As", 0.8763, 0.1241, 0.3861], ["As", 0.6087, 0.885, 0.3738], ["As", 0.8639, 0.6368, 0.3831], ["In", 0.999, 0.2488, 0.3403], ["In", 0.2503, 0.002, 0.3395], ["In", 0.9995, 0.7488, 0.3383], ["In", 0.2527, 0.5036, 0.3386], ["In", 0.4898, 0.2427, 0.337], ["In", 0.7568, 0.0075, 0.3372], ["In", 0.4895, 0.7403, 0.3372], ["In", 0.7577, 0.5063, 0.3371], ["As", 0.125, 0.125, 0.2958], ["As", 0.375, 0.375, 0.2958], ["As", 0.125, 0.625, 0.2958], ["As", 0.375, 0.875, 0.2958], ["As", 0.625, 0.125, 0.2958], ["As", 0.875, 0.375, 0.2958], ["As", 0.625, 0.625, 0.2958], ["As", 0.875, 0.875, 0.2958], ["In", 0.0, 0.0, 0.2536], ["In", 0.25, 0.25, 0.2536], ["In", 0.0, 0.5, 0.2536], ["In", 0.25, 0.75, 0.2536], ["In", 0.5, 0.0, 0.2536], ["In", 0.75, 0.25, 0.2536], ["In", 0.5, 0.5, 0.2536], ["In", 0.75, 0.75, 0.2536], ["As", 0.125, 0.375, 0.2113], ["As", 0.375, 0.125, 0.2113], ["As", 0.125, 0.875, 0.2113], ["As", 0.375, 0.625, 0.2113], ["As", 0.625, 0.375, 0.2113], ["As", 0.875, 0.125, 0.2113], ["As", 0.625, 0.875, 0.2113], ["As", 0.875, 0.625, 0.2113], ["In", 0.0, 0.25, 0.169], ["In", 0.25, 0.0, 0.169], ["In", 0.0, 0.75, 0.169], ["In", 0.25, 0.5, 0.169], ["In", 0.5, 0.25, 0.169], ["In", 0.75, 0.0, 0.169], ["In", 0.5, 0.75, 0.169], ["In", 0.75, 0.5, 0.169], ["As", 0.125, 0.125, 0.1268], ["As", 0.375, 0.375, 0.1268], ["As", 0.125, 0.625, 0.1268], ["As", 0.375, 0.875, 0.1268], ["As", 0.625, 0.125, 0.1268], ["As", 0.875, 0.375, 0.1268], ["As", 0.625, 0.625, 0.1268], ["As", 0.875, 0.875, 0.1268], ["In", 0.0056, 0.9937, 0.0854], ["In", 0.2557, 0.2413, 0.0835], ["In", 0.0003, 0.4975, 0.0823], ["In", 0.2629, 0.7386, 0.0854], ["In", 0.5046, 0.9978, 0.0844], ["In", 0.7536, 0.2465, 0.0864], ["In", 0.5031, 0.5004, 0.0846], ["In", 0.7515, 0.7499, 0.082], ["As", 0.1321, 0.3664, 0.0386], ["As", 0.3817, 0.116, 0.0392], ["As", 0.1355, 0.8632, 0.0453], ["As", 0.3967, 0.6305, 0.0377], ["As", 0.6287, 0.3695, 0.0441], ["As", 0.8768, 0.121, 0.044], ["As", 0.6287, 0.8813, 0.0384], ["As", 0.8679, 0.6144, 0.0344], ["In", 0.9873, 0.2486, 0.0007], ["In", 0.2781, 0.9597, 0.0009], ["In", 0.0361, 0.7165, 0.0046], ["In", 0.2891, 0.4762, 0.0026], ["In", 0.5052, 0.254, 0.9994], ["In", 0.7445, 0.0229, 0.9967], ["In", 0.5044, 0.7729, 0.9893], ["In", 0.752, 0.4591, 0.9938], ["O", 0.0875, 0.8232, 0.7301], ["La", 0.8093, 0.2063, 0.9272], ["Y", 0.0405, 0.184, 0.6751], ["N", 0.0802, 0.7673, 0.5649], ["O", 0.968, 0.0763, 0.6319], ["O", 0.1127, 0.5928, 0.8168], ["La", 0.9927, 0.4696, 0.7904], ["La", 0.6934, 0.5134, 0.736], ["O", 0.3767, 0.1279, 0.9183], ["O", 0.3309, 0.3577, 0.5986], ["O", 0.174, 0.306, 0.4856], ["O", 0.8676, 0.5217, 0.5213], ["O", 0.1252, 0.2358, 0.5766], ["Y", 0.1569, 0.7052, 0.769], ["Y", 0.0289, 0.9944, 0.9465], ["La", 0.7749, 0.4884, 0.8859], ["La", 0.6988, 0.8779, 0.5669], ["Y", 0.5346, 0.2521, 0.4836], ["La", 0.0254, 0.2522, 0.8615], ["O", 0.1413, 0.3339, 0.6702], ["O", 0.6556, 0.0344, 0.7023], ["O", 0.6624, 0.4466, 0.945], ["O", 0.441, 0.0198, 0.5921], ["O", 0.5809, 0.8029, 0.6908], ["La", 0.3925, 0.9244, 0.5422], ["La", 0.6316, 0.94, 0.8322], ["O", 0.9231, 0.302, 0.8092], ["La", 0.0279, 0.4742, 0.9363], ["La", 0.1744, 0.1927, 0.7794], ["O", 0.6443, 0.387, 0.6939], ["O", 0.0641, 0.0756, 0.816], ["O", 0.2052, 0.0992, 0.6457], ["O", 0.1527, 0.5922, 0.9793], ["O", 0.4821, 0.2098, 0.6471], ["La", 0.9851, 0.8739, 0.5131], ["O", 0.3809, 0.5395, 0.8149], ["O", 0.6239, 0.1434, 0.9711], ["La", 0.445, 0.074, 0.7649], ["O", 0.4471, 0.2419, 0.5371], ["Y", 0.5183, 0.709, 0.897], ["O", 0.2771, 0.8175, 0.7961], ["La", 0.4986, 0.4144, 0.6383], ["La", 0.2001, 0.9471, 0.8354], ["O", 0.1893, 0.4877, 0.5479], ["Y", 0.6929, 0.6977, 0.6505], ["Y", 0.3737, 0.4145, 0.5423], ["O", 0.3156, 0.7845, 0.48], ["O", 0.6676, 0.3835, 0.7849], ["La", 0.4768, 0.6631, 0.5852], ["O", 0.3862, 0.6054, 0.9205], ["O", 0.0672, 0.0021, 0.4706], ["O", 0.3214, 0.7742, 0.5732], ["La", 0.8068, 0.7957, 0.9373], ["O", 0.041, 0.587, 0.7353], ["O", 0.0408, 0.8068, 0.9551], ["La", 0.5037, 0.953, 0.6539], ["La", 0.7246, 0.4311, 0.5601], ["N", 0.5297, 0.5942, 0.7489], ["Y", 0.9605, 0.7101, 0.6956], ["La", 0.9186, 0.2149, 0.5843], ["La", 0.6756, 0.2127, 0.6757], ["O", 0.7958, 0.9707, 0.7955], ["La", 0.3222, 0.2251, 0.6861], ["O", 0.3004, 0.6019, 0.6427], ["O", 0.0764, 0.9717, 0.8898], ["La", 0.972, 0.952, 0.7574], ["La", 0.5947, 0.1631, 0.5823], ["N", 0.6024, 0.1168, 0.4485], ["N", 0.6093, 0.796, 0.9416], ["O", 0.825, 0.8056, 0.6214], ["O", 0.7055, 0.2996, 0.4751], ["O", 0.8548, 0.1467, 0.8692], ["O", 0.8659, 0.2502, 0.6704], ["O", 0.5366, 0.6011, 0.6479], ["N", 0.4188, 0.3797, 0.4583], ["O", 0.9995, 0.1841, 0.946], ["La", 0.1127, 0.1377, 0.5115], ["O", 0.5565, 0.0308, 0.8821], ["La", 0.1837, 0.5251, 0.6891], ["O", 0.9557, 0.248, 0.5155], ["O", 0.8357, 0.8172, 0.8763], ["N", 0.368, 0.8596, 0.9634], ["O", 0.6779, 0.3355, 0.6202], ["N", 0.097, 0.6358, 0.4639], ["La", 0.2405, 0.4843, 0.8563], ["O", 0.5252, 0.4706, 0.5718], ["O", 0.884, 0.3653, 0.975], ["O", 0.5447, 0.9003, 0.7757], ["La", 0.4412, 0.7292, 0.7893], ["N", 0.8538, 0.8656, 0.7111], ["O", 0.3445, 0.2479, 0.7492], ["O", 0.3937, 0.59, 0.5245], ["N", 0.8686, 0.8523, 0.4541], ["O", 0.897, 0.604, 0.9177], ["O", 0.5169, 0.7909, 0.8456], ["O", 0.8333, 0.7619, 0.5369], ["Y", 0.2038, 0.7391, 0.6224], ["O", 0.5907, 0.5578, 0.8794], ["La", 0.7896, 0.1331, 0.505], ["O", 0.144, 0.3567, 0.8184], ["O", 0.2351, 0.0301, 0.5512], ["La", 0.306, 0.1666, 0.5935], ["La", 0.8306, 0.4393, 0.6492], ["La", 0.831, 0.9666, 0.6559], ["La", 0.0261, 0.4149, 0.5169], ["La", 0.2086, 0.944, 0.6937], ["O", 0.6795, 0.0351, 0.6223], ["O", 0.3825, 0.04, 0.7039], ["La", 0.7468, 0.233, 0.8141], ["N", 0.3855, 0.3603, 0.97], ["O", 0.4238, 0.3705, 0.8742], ["N", 0.8349, 0.9928, 0.9477], ["N", 0.0927, 0.0922, 0.7257], ["O", 0.5726, 0.1254, 0.8107], ["La", 0.1395, 0.4116, 0.6063], ["O", 0.5368, 0.7846, 0.5325], ["La", 0.2296, 0.7144, 0.9393], ["O", 0.1345, 0.6061, 0.8963], ["N", 0.2915, 0.6252, 0.7323], ["N", 0.9554, 0.0276, 0.5473], ["Y", 0.426, 0.682, 0.6876], ["La", 0.2445, 0.2253, 0.9456], ["La", 0.4865, 0.6894, 0.4818], ["O", 0.3437, 0.826, 0.6613], ["La", 0.5476, 0.4503, 0.8296], ["N", 0.7467, 0.2395, 0.5534], ["Y", 0.4866, 0.4502, 0.9251], ["N", 0.9489, 0.4136, 0.5908], ["O", 0.9138, 0.362, 0.8972], ["O", 0.6463, 0.0327, 0.5365], ["O", 0.6727, 0.3285, 0.8626], ["La", 0.9177, 0.9719, 0.8509], ["O", 0.1768, 0.0645, 0.9713], ["O", 0.5829, 0.8041, 0.6102], ["La", 0.9256, 0.664, 0.5888], ["O", 0.6638, 0.6858, 0.4573], ["La", 0.3913, 0.4638, 0.7506], ["O", 0.0352, 0.8382, 0.8153], ["La", 0.5121, 0.0002, 0.94], ["La", 0.8336, 0.6613, 0.4833], ["La", 0.0882, 0.9757, 0.5959], ["O", 0.7528, 0.5745, 0.6057], ["La", 0.9884, 0.6874, 0.859], ["O", 0.156, 0.3548, 0.9041], ["La", 0.4428, 0.1715, 0.8595], ["Y", 0.682, 0.89, 0.7334], ["N", 0.3146, 0.0917, 0.8141], ["O", 0.3664, 0.4142, 0.6894], ["La", 0.2091, 0.6694, 0.5255], ["N", 0.8094, 0.599, 0.6879], ["O", 0.0605, 0.6259, 0.6461], ["O", 0.8804, 0.556, 0.8324], ["O", 0.1005, 0.8643, 0.648]]}, "structure_after_r2scan": {"lattice_angstrom": [[12.219, 0.0, 0.0], [0.0, 12.219, 0.0], [0.0, 0.0, 36.14]], "sites_fractional": [["In", 0.9699, 0.9614, 0.4264], ["In", 0.2867, 0.3303, 0.4421], ["In", 0.0319, 0.5525, 0.4163], ["In", 0.2113, 0.7408, 0.4336], ["In", 0.5151, 0.0507, 0.4148], ["In", 0.7203, 0.2362, 0.4168], ["In", 0.4958, 0.4702, 0.4137], ["In", 0.7335, 0.8066, 0.4195], ["As", 0.1342, 0.3826, 0.3877], ["As", 0.3482, 0.1499, 0.3862], ["As", 0.1248, 0.874, 0.3833], ["As", 0.3702, 0.6306, 0.387], ["As", 0.6292, 0.3721, 0.3707], ["As", 0.8794, 0.1233, 0.3845], ["As", 0.6041, 0.8957, 0.374], ["As", 0.8615, 0.6401, 0.3827], ["In", 0.0032, 0.251, 0.341], ["In", 0.2511, 0.0029, 0.3406], ["In", 0.0008, 0.751, 0.3391], ["In", 0.2525, 0.5027, 0.3398], ["In", 0.4879, 0.2413, 0.3374], ["In", 0.7576, 0.0084, 0.3375], ["In", 0.4917, 0.743, 0.3382], ["In", 0.7601, 0.5092, 0.3367], ["As", 0.125, 0.125, 0.2958], ["As", 0.375, 0.375, 0.2958], ["As", 0.125, 0.625, 0.2958], ["As", 0.375, 0.875, 0.2958], ["As", 0.625, 0.125, 0.2958], ["As", 0.875, 0.375, 0.2958], ["As", 0.625, 0.625, 0.2958], ["As", 0.875, 0.875, 0.2958], ["In", 0.0, 0.0, 0.2536], ["In", 0.25, 0.25, 0.2536], ["In", 0.0, 0.5, 0.2536], ["In", 0.25, 0.75, 0.2536], ["In", 0.5, 0.0, 0.2536], ["In", 0.75, 0.25, 0.2536], ["In", 0.5, 0.5, 0.2536], ["In", 0.75, 0.75, 0.2536], ["As", 0.125, 0.375, 0.2113], ["As", 0.375, 0.125, 0.2113], ["As", 0.125, 0.875, 0.2113], ["As", 0.375, 0.625, 0.2113], ["As", 0.625, 0.375, 0.2113], ["As", 0.875, 0.125, 0.2113], ["As", 0.625, 0.875, 0.2113], ["As", 0.875, 0.625, 0.2113], ["In", 0.0, 0.25, 0.169], ["In", 0.25, 0.0, 0.169], ["In", 0.0, 0.75, 0.169], ["In", 0.25, 0.5, 0.169], ["In", 0.5, 0.25, 0.169], ["In", 0.75, 0.0, 0.169], ["In", 0.5, 0.75, 0.169], ["In", 0.75, 0.5, 0.169], ["As", 0.125, 0.125, 0.1268], ["As", 0.375, 0.375, 0.1268], ["As", 0.125, 0.625, 0.1268], ["As", 0.375, 0.875, 0.1268], ["As", 0.625, 0.125, 0.1268], ["As", 0.875, 0.375, 0.1268], ["As", 0.625, 0.625, 0.1268], ["As", 0.875, 0.875, 0.1268], ["In", 0.0037, 0.9953, 0.0847], ["In", 0.255, 0.2409, 0.0821], ["In", 0.0014, 0.4936, 0.0809], ["In", 0.2636, 0.7375, 0.0849], ["In", 0.5068, 0.9959, 0.0835], ["In", 0.7559, 0.2439, 0.0856], ["In", 0.5019, 0.5005, 0.0844], ["In", 0.7515, 0.7492, 0.0807], ["As", 0.1287, 0.3615, 0.0377], ["As", 0.3834, 0.1155, 0.0399], ["As", 0.1333, 0.8624, 0.0467], ["As", 0.3927, 0.6254, 0.0376], ["As", 0.6214, 0.3624, 0.0461], ["As", 0.876, 0.1195, 0.0423], ["As", 0.6279, 0.8787, 0.0378], ["As", 0.8657, 0.6089, 0.0343], ["In", 0.9855, 0.2424, 0.9958], ["In", 0.2761, 0.9586, 0.0024], ["In", 0.039, 0.7108, 0.0063], ["In", 0.2831, 0.4728, 0.0006], ["In", 0.5026, 0.2553, 0.9968], ["In", 0.7456, 0.0183, 0.9942], ["In", 0.4983, 0.7672, 0.9893], ["In", 0.7439, 0.447, 0.9951], ["O", 0.0772, 0.8271, 0.7296], ["La", 0.7652, 0.2392, 0.9233], ["Y", 0.0068, 0.2087, 0.6853], ["N", 0.0621, 0.7556, 0.5625], ["O", 0.9509, 0.1186, 0.637], ["O", 0.1081, 0.5998, 0.8148], ["La", 0.9936, 0.4728, 0.7884], ["La", 0.6861, 0.4845, 0.7372], ["O", 0.3733, 0.1245, 0.9182], ["O", 0.3235, 0.3593, 0.595], ["O", 0.218, 0.3071, 0.4926], ["O", 0.8462, 0.5442, 0.5266], ["O", 0.1175, 0.2268, 0.5784], ["Y", 0.157, 0.7104, 0.7667], ["Y", 0.0296, 0.9855, 0.9472], ["La", 0.7822, 0.4826, 0.8668], ["La", 0.6748, 0.8752, 0.5688], ["Y", 0.5671, 0.271, 0.4887], ["La", 0.0163, 0.2603, 0.8656], ["O", 0.1012, 0.3513, 0.671], ["O", 0.6157, 0.041, 0.704], ["O", 0.6481, 0.4015, 0.9497], ["O", 0.4475, 0.0145, 0.5861], ["O", 0.5575, 0.8014, 0.6908], ["La", 0.3719, 0.9163, 0.539], ["La", 0.6374, 0.9279, 0.8336], ["O", 0.9, 0.3391, 0.8225], ["La", 0.0104, 0.4879, 0.9344], ["La", 0.1829, 0.1953, 0.7835], ["O", 0.5891, 0.3692, 0.6972], ["O", 0.0674, 0.0936, 0.8254], ["O", 0.2177, 0.1038, 0.6435], ["O", 0.1507, 0.5883, 0.9796], ["O", 0.4667, 0.2024, 0.642], ["La", 0.9731, 0.8893, 0.5202], ["O", 0.3636, 0.5394, 0.813], ["O", 0.6179, 0.1384, 0.9706], ["La", 0.4494, 0.0715, 0.7641], ["O", 0.4502, 0.2441, 0.5363], ["Y", 0.5166, 0.6961, 0.8959], ["O", 0.2739, 0.8157, 0.7967], ["La", 0.4843, 0.4105, 0.6382], ["La", 0.1993, 0.9476, 0.8363], ["O", 0.1732, 0.4847, 0.5462], ["Y", 0.6723, 0.6897, 0.6518], ["Y", 0.3564, 0.41, 0.5364], ["O", 0.31, 0.7872, 0.4788], ["O", 0.6788, 0.387, 0.7947], ["La", 0.4494, 0.6603, 0.5858], ["O", 0.3817, 0.5968, 0.9184], ["O", 0.0443, 0.0207, 0.4734], ["O", 0.2978, 0.7743, 0.571], ["La", 0.7949, 0.7872, 0.9318], ["O", 0.0395, 0.5904, 0.7336], ["O", 0.0477, 0.7982, 0.9575], ["La", 0.4866, 0.9617, 0.6525], ["La", 0.7043, 0.4419, 0.5632], ["N", 0.5386, 0.5641, 0.7627], ["Y", 0.9409, 0.71, 0.6981], ["La", 0.8944, 0.2245, 0.5827], ["La", 0.6673, 0.2097, 0.6755], ["O", 0.8047, 0.0068, 0.8023], ["La", 0.3111, 0.2206, 0.6868], ["O", 0.2771, 0.6201, 0.6382], ["O", 0.0793, 0.9364, 0.8918], ["La", 0.9607, 0.9583, 0.7588], ["La", 0.5982, 0.1581, 0.579], ["N", 0.6139, 0.1311, 0.4502], ["N", 0.6012, 0.7839, 0.942], ["O", 0.8004, 0.7964, 0.6213], ["O", 0.734, 0.3138, 0.4665], ["O", 0.8485, 0.1534, 0.8722], ["O", 0.8446, 0.2832, 0.6889], ["O", 0.5142, 0.5955, 0.6485], ["N", 0.44, 0.3942, 0.4615], ["O", 0.0152, 0.1811, 0.9429], ["La", 0.1133, 0.1536, 0.5119], ["O", 0.5583, 0.0199, 0.8826], ["La", 0.1694, 0.5347, 0.686], ["O", 0.9543, 0.257, 0.5156], ["O", 0.8029, 0.8327, 0.8708], ["N", 0.3628, 0.8566, 0.9653], ["O", 0.6985, 0.3191, 0.62], ["N", 0.0934, 0.6359, 0.4617], ["La", 0.2344, 0.4867, 0.8566], ["O", 0.5148, 0.4739, 0.5707], ["O", 0.8806, 0.3648, 0.9762], ["O", 0.5518, 0.894, 0.7758], ["La", 0.4407, 0.7271, 0.7872], ["N", 0.8417, 0.8768, 0.7103], ["O", 0.3443, 0.2555, 0.7495], ["O", 0.3761, 0.5871, 0.5232], ["N", 0.8602, 0.8567, 0.4543], ["O", 0.8817, 0.6089, 0.9071], ["O", 0.5163, 0.7769, 0.8445], ["O", 0.818, 0.777, 0.5375], ["Y", 0.1704, 0.7541, 0.6188], ["O", 0.5926, 0.5441, 0.8804], ["La", 0.7939, 0.1338, 0.5012], ["O", 0.1352, 0.3579, 0.8183], ["O", 0.2272, 0.0343, 0.5493], ["La", 0.3228, 0.1696, 0.5894], ["La", 0.8432, 0.4484, 0.6515], ["La", 0.8459, 0.9546, 0.6507], ["La", 0.9983, 0.4316, 0.5211], ["La", 0.1911, 0.9521, 0.6933], ["O", 0.6818, 0.0354, 0.6239], ["O", 0.3659, 0.0391, 0.7055], ["La", 0.7448, 0.2177, 0.8184], ["N", 0.3787, 0.3557, 0.9689], ["O", 0.4102, 0.3678, 0.8719], ["N", 0.8409, 0.9705, 0.9499], ["N", 0.0853, 0.1015, 0.729], ["O", 0.5734, 0.1226, 0.8109], ["La", 0.1361, 0.3999, 0.6051], ["O", 0.5224, 0.7799, 0.5325], ["La", 0.2238, 0.7158, 0.9375], ["O", 0.1254, 0.6143, 0.8949], ["N", 0.2939, 0.6349, 0.7289], ["N", 0.9445, 0.0441, 0.5528], ["Y", 0.3979, 0.6982, 0.6805], ["La", 0.2347, 0.2231, 0.9435], ["La", 0.4761, 0.6843, 0.4821], ["O", 0.3184, 0.8426, 0.6569], ["La", 0.5315, 0.4568, 0.8257], ["N", 0.7135, 0.2572, 0.5406], ["Y", 0.4854, 0.4378, 0.9217], ["N", 0.945, 0.4157, 0.5869], ["O", 0.8951, 0.3739, 0.9004], ["O", 0.664, 0.0311, 0.5351], ["O", 0.6607, 0.2989, 0.8725], ["La", 0.9169, 0.9825, 0.8557], ["O", 0.1755, 0.0612, 0.9728], ["O", 0.5572, 0.7974, 0.6124], ["La", 0.9063, 0.6637, 0.5872], ["O", 0.6544, 0.6882, 0.455], ["La", 0.3853, 0.4641, 0.7456], ["O", 0.0286, 0.8534, 0.8131], ["La", 0.504, 0.997, 0.9398], ["La", 0.8225, 0.6759, 0.4844], ["La", 0.0875, 0.0263, 0.6002], ["O", 0.7399, 0.5668, 0.6108], ["La", 0.9881, 0.7007, 0.8547], ["O", 0.1423, 0.366, 0.906], ["La", 0.4507, 0.1702, 0.8595], ["Y", 0.6639, 0.8906, 0.7281], ["N", 0.3207, 0.0896, 0.8149], ["O", 0.3393, 0.4147, 0.6837], ["La", 0.1939, 0.6655, 0.5242], ["N", 0.7932, 0.5956, 0.6906], ["O", 0.0335, 0.6393, 0.6475], ["O", 0.8801, 0.58, 0.8232], ["O", 0.069, 0.8896, 0.6445]]}, "definitions": "The barrier for holes is the channel's valence edge less the insulator's, and that for electrons is the insulator's conduction edge less the channel's. By our own rule, the glass's valence edge passes over one filled level for every 20 anions, which in oxides usually puts it 0.2 to 0.7 eV under the highest, and with nitrogen can put it further. Its conduction edge passes over up to as many empty levels that are spread over fewer than ten atoms.", "run_times": ["r²SCAN and HSE06 on the channel's crystal in our DFT code (8 atoms): 52 s on 16 vCPUs (AMD EPYC).", "melt, quench and vibrations of the glass with PET-MAD, 6 runs (92 atoms): 670 to 2,050 s each on 4 vCPUs (AMD EPYC, Intel Xeon).", "r²SCAN relaxation of the glass in our DFT code, 6 runs (92 atoms): 387 to 1,083 s each on 16 vCPUs (AMD EPYC, Intel Xeon).", "levels of the glass in our DFT code, once with HSE06 and twice with dielectric-dependent PBE0, 6 runs (92 atoms): 293 to 588 s each on 16 vCPUs (AMD EPYC, Intel Xeon).", "melt and quench of the insulator on the channel with PET-MAD, 10 runs (241 atoms): 546 to 1,557 s each on 16 vCPUs (AMD EPYC, Intel Xeon).", "r²SCAN relaxation of the stack in our DFT code, 10 runs (241 atoms): 562 to 1,606 s each on 16 vCPUs (AMD EPYC, Intel Xeon)."]}